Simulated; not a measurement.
{"formula": "W2MoSe2S4", "space_group": "P-6m2", "property": "effective masses", "method": {"name": "r²SCAN+rVV10 without spin–orbit coupling or phonons, as the bare bands' conductivity masses, averaged over each edge's carriers at 300 K", "program": "The DFT code and BoltzTraP2 26.3.1", "known_error": "In our tests against HSE06 with spin–orbit coupling, r²SCAN's mean masses were 8% off for the electrons of 12 semiconductors and 13% off for the holes of nine, which were mostly too light."}, "notes": ["A carrier's mass is the harmonic mean over directions.", "The distance to the next band is the least at one k-point, among the states within 0.1 eV of the edge.", "Spin–orbit coupling on its heavy atoms can change the masses markedly.", "The remaining notes are on the crystal's structure and ground state.", "The gap in r²SCAN+rVV10 is typically 20 to 30% too narrow, by our tests."], "caution": "Some of these results are doubtful; see the notes after them.", "values": {"electron_mass_mₑ": 0.46, "electron_masses_by_direction_mₑ": {"in the ab plane": 0.31, "along c": 11}, "electron_density_of_states_mass_mₑ": 1.9, "effective_density_of_conduction_states_at_300_K_per_cm3": 6.7e+19, "conduction_bottom_at": "K", "distance_to_the_next_conduction_band_eV": 0.0, "hole_mass_mₑ": 0.84, "hole_mass_within_layers_mₑ": 0.84, "hole_density_of_states_mass_mₑ": 0.8, "effective_density_of_valence_states_at_300_K_per_cm3": 1.8e+19, "valence_top_at": "A", "distance_to_the_next_valence_band_eV": 0.05}, "structure": {"cell": {"a": 3.21, "c": 19.655}, "sites": [["W", "2g", 0, 0, 0.327], ["Mo", "1c", "1/3", "2/3", 0], ["Se", "2g", 0, 0, 0.086], ["S", "2h", "1/3", "2/3", 0.2481], ["S", "2h", "1/3", "2/3", 0.4058]], "relaxed_in": "r²SCAN+rVV10", "starting_structure": "a calculated one from the Alexandria database"}, "ground_state": {"method": "r²SCAN+rVV10", "program": "dft", "energy_above_hull_meV_per_atom": 20, "magnetic_order": "none"}, "notes_on_the_results": {"notes": ["Two bands meet at the conduction bottom.", "With spin–orbit coupling the conduction bottom is at H, so the electrons' masses may differ from these."]}, "run_times": {"this_property": ["r²SCAN+rVV10 single point with band energies, 4 runs (9 atoms, 98 k-points): from 11 s (bands at 1 k-point) to 25 s (bands at 79 k-points) on 4 vCPUs (AMD EPYC), summing to 68 s.", "r²SCAN+rVV10 single point with band energies, 3 runs (9 atoms, 98 k-points): from 11 s (bands at 149 k-points) to 15 s (bands at 320 k-points) on 16 vCPUs (AMD EPYC), summing to 40 s.", "BoltzTraP2, band interpolation and Boltzmann transport (9 atoms, 4 bands, 263 irreducible k-points): 45 s on 4 vCPUs (AMD EPYC).", "Together these used 18 vCPU-minutes."]}}